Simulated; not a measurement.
{"formula": "MgIn2O4", "space_group": "P4_122", "property": "surface energy and band edges", "of": {"face": "(0 0 1)", "termination": "half a plane of In, with O at 0.98 Å, MgInO3 at 1.14 Å, In at 2.22 Å, MgInO3 at 3.31 Å, O at 3.46 Å, In at 4.44 Å and MgInO4 at 5.55 Å beneath it as cut"}, "method": {"name": "r²SCAN on a slab, with HSE06 for the band edges that are marked so", "program": "dft", "known_error": "In our tests on ten faces, ionisation energies were on average 0.4 eV off in HSE06 and 0.8 in r²SCAN, and up to 1.1 and 1.7 too low (MgO), and seven faces' affinities 0.3 and 0.4 eV off on average, and up to 0.9 and 1.2; the surface energy is untested."}, "notes": ["The band edges are the crystal's own, and leave out the face's states in the gap.", "The cut leaves half of one plane on each side, and a face that ends in a whole plane can have very different values.", "The cut breaks 10.1 In–O (2.06 to 2.18 Å) and 5.1 Mg–O (2.09 Å) bonds per nm², for the two new faces together.", "The slab is bare and stoichiometric. A learned potential (PET-OMat) chose its cut and starting positions, from which r²SCAN relaxed it, with its middle held. A reconstruction may have been missed.", "The remaining notes are on the crystal's structure and ground state.", "The gap of an oxide of Zn, Cd, In or tetravalent Sn in r²SCAN is often half the real one."], "caution": "Some of these results are doubtful; see the notes after them.", "values": {"surface_energy_J_per_m2": 1.43, "ionisation_energy_eV": 6.44, "electron_affinity_eV": 4.34, "ionisation_energy_hse06_eV": 7.1, "electron_affinity_hse06_eV": 4.05, "gap_at_face_eV": 1.33, "filled_surface_states_above_valence_top_eV": 0.77, "tensile_surface_stress_averaged_over_directions_N_per_m": 1.0, "outer_atoms_move_out_from_slab_middle_A": {"In": -0.86}}, "structure": {"cell": {"a": 6.278, "c": 8.883}, "sites": [["Mg", "4a", 0, 0.2371, 0], ["In", "4b", 0.5, 0.2374, 0], ["In", "4c", 0.2485, 0.2485, 0.375], ["O", "8d", 0.0137, 0.2434, 0.7644], ["O", "8d", 0.2447, 0.4752, 0.9946]], "relaxed_in": "r²SCAN", "starting_structure": "a calculated one from the Open Quantum Materials Database", "slab": {"atoms": 168, "thickness_A": 26.6, "surface_cell": {"a": 8.88, "b": 8.88, "gamma": 90.0}}}, "ground_state": {"method": "r²SCAN", "program": "dft", "energy_above_hull_meV_per_atom": 27, "magnetic_order": "none"}, "notes_on_the_results": {"notes": ["Relaxing forms new In–O bonds of 2.30 Å in place of severed ones.", "It moves In atoms by up to 1.4 Å, so the values are of a face that has rearranged, and may no longer end as it was cut."]}, "run_times": {"this_property": ["The learned potential PET-OMat, first guess at the structure, which DFT may not use (28 atoms): 8 s on 4 vCPUs (Intel Xeon).", "The learned potential PET-OMat, screening and relaxations of candidate slabs, 4 runs: from 3.4 min (at most 200 atoms, 1 face) to 9.5 min (at most 128 atoms, 11 faces) on 16 vCPUs (AMD EPYC), summing to 25 min.", "r²SCAN relaxation in a fixed cell, 8 runs (cell with vacuum): from 22 s (56 atoms, 6 k-points, 5 steps) to 1.9 min (168 atoms, 4 k-points, 5 steps) on 16 vCPUs (AMD EPYC), summing to 9.5 min.", "r²SCAN single point, 12 runs: from 15 s (28 atoms, 54 k-points) to 2.2 min (168 atoms, 6 k-points, cell with vacuum) on 16 vCPUs (AMD EPYC), summing to 11 min.", "r²SCAN single point, 3 runs: from 18 s (28 atoms, 48 k-points) to 39 s (56 atoms, 4 k-points, cell with vacuum) on 4 vCPUs (AMD EPYC), summing to 86 s.", "r²SCAN single point with band energies, 4 runs (cell with vacuum): from 80 s (84 atoms, 12 k-points, bands at 16 k-points) to 5.1 min (168 atoms, 9 k-points, bands at 16 k-points) on 16 vCPUs (AMD EPYC), summing to 16 min.", "r²SCAN single point with band energies (28 atoms, 32 k-points, bands at 1 k-point): 17 s on 4 vCPUs (AMD EPYC).", "HSE06 single point (28 atoms, 32 k-points): 32 s on 16 vCPUs (AMD EPYC).", "HSE06 single point, 4 runs (cell with vacuum): from 58 s (56 atoms, 4 k-points) to 3.6 min (112 atoms, 4 k-points) on 16 vCPUs (AMD EPYC), summing to 8.6 min.", "Together these used 19 vCPU-hours.", "These runs were for 4 cuts of its faces together."]}}